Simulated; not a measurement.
{"formula": "CaZn2As2", "space_group": "P-3m1", "property": "point defect", "of": {"defect": "interstitial As"}, "method": {"name": "HSE06 supercell at one k-point, with the atoms held where r²SCAN left them after a search in PBEsol, and corrected for its size", "program": "VASP 6.6.1, with our DFT code for the band gap and the permittivities, and pydefect 0.10.1 for the correction", "known_error": "This sort of defect wasn't checked systematically, but donors' levels deeper than 0.1 eV were 0.3 eV from measured ones on average, and anion vacancies' 0.5 eV."}, "notes": ["Charges from +3 to −3 were calculated, in a supercell of 50 atoms whose images lie 10.0 Å apart. There, at one mean-value k-point, away from Γ, VASP relaxed 24 defect structures with PBEsol, and then, with r²SCAN, the best at each charge that the defect held. A relaxation stops, often at its first step in the second functional, once it is predicted to gain under 4 meV more in the first or 8 meV in the second, and that gain is counted. One that runs out of steps may have up to 50 meV left. The size correction (after Kumagai and Oba) uses a static permittivity of 18 to 21 by axis.", "Each charge's spin was chosen at a k-point that splits degenerate levels, and in PBEsol unless another came close there, so a higher one may be the true one. Only its likeliest places were calculated, so a lower one may have been missed. Only the nearest neighbours are listed, so longer bonds may be left out."], "caution": "Some of these results are doubtful; see the notes after them.", "values": {"host_band_gap_eV": 1.28, "stable_charges": [2, 1, -1], "further_charges_may_be_stable": true, "transition_levels": [{"charges": "+2/+1", "above_valence_band_eV": 0.06, "below_conduction_band_eV": 1.22}, {"charges": "+1/-1", "above_valence_band_eV": 0.28, "below_conduction_band_eV": 1.0}]}, "structure": {"cell": {"a": 4.146, "c": 6.99}, "sites": [["Ca", "1a", 0, 0, 0], ["Zn", "2d", "1/3", "2/3", 0.3691], ["As", "2d", "1/3", "2/3", 0.7404]], "relaxed_in": "r²SCAN", "starting_structure": "a measured one from the Crystallography Open Database"}, "ground_state": {"method": "r²SCAN", "program": "our DFT code", "energy_above_hull_meV_per_atom": 0, "magnetic_order": "none"}, "notes_on_the_results": {"notes": ["VASP then ran HSE06 on five of the defect's structures and on the perfect cell, with the atoms held. Those are the states that were stable in r²SCAN or might become so, and the hybrid hasn't tested any other charge. The valence-band top is the perfect cell's highest level, moved by r²SCAN's step from its k-point to the true top, and the gap of 1.3 eV is HSE06's by our DFT code.", "As the Fermi level rises through the gap, the defect's charge goes from +2 to +1, then −1. (+2/+1) lies 0.06 eV above the valence-band top and 1.22 eV below the conduction-band bottom. (+1/−1) lies 0.28 eV above the valence-band top and 1.00 eV below the conduction-band bottom. It takes more than one electron at once, but there the charge 0 lies 0.02 eV higher, so near that a negative U isn't shown.", "Counting from the valence-band top, the study from r²SCAN's energies, in the same gap, has (+1/0) at 0.07 eV; (0/−1) at 0.26 eV.", "At a charge of −1, it has 1 As at 2.30 Å and 3 Zn at 2.36 to 2.40 Å, and one As atom has moved 1.0 Å away from it. At a charge of +1, it has 2 As at 2.37 to 2.64 Å and 3 Zn at 2.41 to 2.68 Å, and one Zn atom has moved 0.7 Å away from it. At a charge of +2, with one unpaired electron and 37% of the atoms' spin on one As, it has 3 As at 2.54 to 2.65 Å, 6 Zn at 2.65 to 3.05 Å and 1 Ca at 2.91 Å.", "That near the valence-band top, and at so high a charge, (+2/+1) may not lie in the gap at all, given the error of the correction for the cell's size.", "In r²SCAN another spin lay about as low at a charge of +1. The hybrid wasn't run with that spin, so such a charge may be more stable than it seems here.", "The remaining notes are on the crystal's structure and ground state.", "At its size, the gap in r²SCAN is typically 20 to 40% too narrow, by our tests, and can be under half the real one."]}, "run_times": {"this_property": ["Our DFT code, r²SCAN single point (5 atoms, 144 k-points): 6 s on 4 vCPUs (AMD EPYC).", "Our DFT code, HSE06 single point with band energies (5 atoms, 196 k-points, bands at 1 k-point): 22 s on 16 vCPUs (AMD EPYC).", "Our DFT code, r²SCAN single point with band energies (5 atoms, 240 k-points, bands at 4 k-points): 5 s on 4 vCPUs (AMD EPYC).", "Our DFT code, r²SCAN DFPT Γ-point phonons, permittivity and Born charges with their ground state (5 atoms, 243 k-points, 1,125-point k-mesh for the density and further k-points of its own for the field's response): 39 s on 16 vCPUs (AMD EPYC).", "pydefect, finite-size charge corrections, 32 runs: 2 to 3 s each on 4 vCPUs (AMD EPYC), summing to 73 s.", "Its runs, timed or not, include those on the perfect crystal, and the semilocal search for the defect's structures."]}}